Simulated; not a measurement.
{"formula": "CrTa3Se6", "space_group": "P6_322", "property": "relaxed structure and formation energy", "method": {"name": "r²SCAN", "program": "dft", "known_error": "On magnetic metals in our tests, it missed measured formation enthalpies by 0.08 eV per atom and volumes by 2% on average. Its competing phases and elements may have used any of our builds. Put on one zero, their energies agreed within 0.13 meV per atom in nine of ten, but about one magnetic run in fifty ended in another state."}, "notes": ["A learned potential took the relaxation's first steps, and DFT finished it. No distortion of lower symmetry was looked for, except any that an order of spins or orbitals brings, so the crystal may be unstable against one.", "The values with spin–orbit coupling rest on a further run, with no atom moved and the spins started along c. All the others leave it out.", "The hull is built from a list of measured and predicted phases of these elements, in the same method. Most of those were relaxed by a learned potential and then loosely by DFT, which in a few left the potential's cell as it was.", "In our tests the cohesive energies of 22 transition metals missed by 0.4 eV per atom on average, and a compound carries its elements' errors in proportion.", "The states at the Fermi level are averaged over about 0.1 eV.", "A label such as Ta1 counts that element's sites, in the structure's order.", "The formation energy is relative to antiferromagnetic bcc Cr, bcc Ta and trigonal Se.", "Our list of phases has no other structure of this formula, so none was compared.", "The relaxed crystal is itself among the listed phases, one from the Materials Project.", "Without a U, r²SCAN can turn an insulating sulfide or selenide with moments into a metal, as r²SCAN did GaV₄S₈ in our tests, though most such metals had no gap in HSE06 either.", "r²SCAN can give a metal moments that are too large, or that the real one lacks, and can choose the wrong order."], "structure": {"cell": {"a": 6.006, "c": 12.948}, "sites": [["Cr", "2c", "1/3", "2/3", 0.25], ["Ta", "2a", 0, 0, 0], ["Ta", "4f", "1/3", "2/3", 0.5007], ["Se", "12i", 0.0037, 0.3331, 0.8713]], "relaxed_in": "r²SCAN", "before_relaxation": {"source": "a calculated one from the Materials Project", "space_group": "P6_322", "cell": {"a": 6.01, "c": 12.955}, "sites": [["Cr", "2c", "1/3", "2/3", 0.25], ["Ta", "2a", 0, 0, 0], ["Ta", "4f", "1/3", "2/3", 0.5004], ["Se", "12i", 0.0045, 0.3333, 0.8713]]}}, "values": {"formation_energy_eV_per_atom": -0.925, "energy_above_hull_meV_per_atom": 0, "cohesive_energy_eV_per_atom": 5.18, "band_gap_eV": 0.0, "states_at_fermi_level_per_eV_per_atom": 0.29, "unenhanced_sommerfeld_coefficient_mJ_per_K2_per_mol_of_atoms": 0.68, "density_g_per_cm3": 8.78, "volume_Å3_per_atom": 20.22, "magnetic_order": "ferromagnetic", "kind_of_order_is_decided_in_this_method": true, "net_moment_μB_per_formula_unit": 3.08, "formation_energy_with_spin_orbit_eV_per_atom": -0.92, "band_gap_with_spin_orbit_eV": 0.0, "states_at_fermi_level_with_spin_orbit_per_eV_per_atom": 0.29, "dimensions_of_bonding": 3, "is_polar": false, "nearest_neighbours_Å": {"Cr–Se": 2.56, "Ta–Se": 2.59}, "neighbours": {"Cr": "6 Se at 2.56 Å and 2 Ta at 3.25 Å [CrSe₆ octahedron, angles 86 to 94°]", "Ta1": "6 Se at 2.59 Å and 6 Ta at 3.47 Å [TaSe₆ trigonal prism]", "Ta2": "6 Se (3 at 2.59 and 3 at 2.63 Å), 1 Cr at 3.25 Å and 6 Ta at 3.47 Å [TaSe₆ trigonal prism]", "Se": "1 Cr at 2.56 Å and 3 Ta (2 at 2.59 and 1 at 2.63 Å)"}, "lowest_mixture_of_other_formulas": [{"formula": "CrTa4Se8", "space_group": "P6_3/mmc", "share_of_atoms": 0.975, "formation_energy_eV_per_atom": -0.948, "structure_is_from": "the Materials Project"}, {"formula": "Cr", "share_of_atoms": 0.025}], "energy_above_that_mixture_meV_per_atom": -1}, "notes_on_the_results": {"notes": ["Through its 6 Se, Cr shares faces with 2 Ta, and corners with 12 Ta. Through its 6 Se, Ta1 shares edges with 6 Ta, and corners with 6 Cr. Through its 6 Se, Ta2 shares a face with 1 Cr, edges with 6 Ta, and corners with 3 Cr.", "It has no gap, as the valence and conduction bands overlap, by at least 0.45 eV.", "With spin–orbit coupling it has no gap, as the valence and conduction bands, of both spins together, overlap by at least 0.53 eV. Without it there is none, as they overlap by at least 0.45 eV. The two overlaps come from different k-points, so a change in them needn't all be the coupling's."]}, "run_times": {"relaxation_and_ground_state": ["The learned potential PET-OMat, first guess at the structure, which DFT may not use (20 atoms): 9 s on 4 vCPUs (Intel Xeon).", "r²SCAN single point, 2 runs (20 atoms, spin-polarised): 28 s (32 k-points) and 38 s (75 k-points, light settings) on 4 vCPUs (Intel Xeon).", "r²SCAN single point, 13 runs (spin-polarised): from 12 s (20 atoms, 75 k-points, light settings) to 1.8 min (40 atoms, 72 k-points, light settings) on 16 vCPUs, summing to 10 min.", "r²SCAN relaxation, 3 runs (20 atoms, spin-polarised): from 50 s (147 k-points, 6 steps) to 80 s (120 k-points, 7 steps) on 16 vCPUs, summing to 3.1 min.", "r²SCAN single point with band energies, 3 runs (20 atoms, 256 k-points, spin-polarised): from 56 s (bands at 37 k-points) to 2.1 min (bands at 28 k-points) on 16 vCPUs, summing to 5.1 min.", "r²SCAN single point with density of states (20 atoms, 75 k-points, 600-point k-mesh for the density of states, spin-polarised): 56 s on 16 vCPUs (AMD EPYC).", "r²SCAN+SOC single point with density of states (20 atoms, 75 k-points, 600-point k-mesh for the density of states): 3.1 min on 16 vCPUs (AMD EPYC).", "r²SCAN+SOC single point with band energies (20 atoms, 75 k-points, bands at 18 k-points): 85 s on 16 vCPUs (AMD EPYC).", "Together these used 6.5 vCPU-hours."]}}